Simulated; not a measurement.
{"formula": "La3RhGa", "space_group": "C2/m", "property": "magnetic ground state among collinear orders", "method": {"name": "r²SCAN", "program": "dft", "known_error": "On metals with no moment on V to Ni or in an f shell in our tests, it told rightly whether a magnet has a net moment or is an antiferromagnet in 4 of 7, gave moments to 7 of 18 that have no magnetic order, and made weak magnets' moments several times too large. Its competing phases and elements may have used any of our builds. Put on one zero, their energies agreed within 0.13 meV per atom in nine of ten, but about one magnetic run in fifty ended in another state."}, "notes": ["The moments are spins alone, and a site's is that within a sphere whose radius is about 0.4 of its atom's shortest bond.", "A label such as La1 counts that element's sites, in the structure's order."], "caution": "Some of these results are doubtful; see the notes after them.", "values": {"magnetic_order": "ferrimagnetic", "kind_of_order_is_decided_in_this_method": false, "net_moment_μB_per_formula_unit": 0.15, "magnetisation_T": 0.012, "site_moments_μB": {"La1": 0.08, "La2": -0.03, "La3": -0.04, "Rh": 0.04}, "spin_polarisation_at_fermi_level_percent": -12, "list_of_orders": [{"order": "parallel spins", "energy_meV_per_magnetic_atom": -3.7}, {"order": "no moments", "energy_meV_per_magnetic_atom": 6.2}]}, "structure": {"cell": {"a": 14.794, "b": 4.542, "c": 10.199, "beta": 122.2}, "sites": [["La", "4i", 0.095, 0, 0.4416], ["La", "4i", 0.3364, 0, 0.1794], ["La", "4i", 0.3678, 0, 0.8071], ["Rh", "4i", 0.2753, 0, 0.4204], ["Ga", "4i", 0.0655, 0, 0.931]], "relaxed_in": "r²SCAN", "starting_structure": "a calculated one from the Alexandria database"}, "ground_state": {"method": "r²SCAN", "program": "dft", "energy_above_hull_meV_per_atom": 78}, "notes_on_the_results": {"notes": ["By their coarse meshes of k-points, the list's energies can be several meV off.", "The polarisation is averaged over about 0.1 eV, and is negative since it favours the minority spin.", "The magnetic order is undecided, since a rougher run with opposed spins, which are slight within the atomic spheres, ended near or below parallel spins and wasn't followed up. The values are for the lowest of the other states. Spins are parallel out to 3.11 Å, and opposed in all of the La3–Rh pairs at 3.13 Å and in all at 3.42 Å. DFT often gives a metal weak moments that the real one lacks, so this one's may not be real.", "No state is clearly lower than this one, of those found from seven collinear starts. The list's distances and energies, per magnetic atom, are from rougher runs with fewer k-points, on the structure relaxed from parallel spins. With the two compared states relaxed and with the full k-points, the best other state whose large spins aren't parallel lies 7.8 meV per magnetic atom higher. One rougher run, whose opposed spins are slight within the atomic spheres, ended 3.7 meV per magnetic atom below parallel spins, and isn't counted among the other states. So parallel spins may lead by less or not at all. The atoms that count as magnetic here are 2/3 of the La and all of the Rh."]}}